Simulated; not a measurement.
{"defect": "interstitial H", "place": "6.1 Å into the InP from interface 2, the lower cation-terminated (001) face of InP under Al₂O₃", "stack": "Al₂O₃ on In-terminated InP(001)", "series": ["interstitial H in a stack of Al₂O₃ on In-terminated InP(001), by its depth at interface 2, the lower cation-terminated (001) face of InP under Al₂O₃"], "model": "The clean cell has 262 atoms and is 11.8 × 11.8 Å in the plane. It repeats 19 Å of InP and 13 Å of amorphous Al₂O₃, with no vacuum. The cell is a periodic stack of 19 Å of InP(001), at its own r²SCAN lattice in the plane, and 13 Å of amorphous Al₂O₃, of about 3.2 g/cm³. The channel's two faces have 34 In–O and 2 In–H bonds. The film has just enough oxygen to close every shell. The learned potentials NEP89 and PET-MAD melted the film and cooled it over about 140 ps, with restraints that kept the faces' chosen bonds, the layers and a small dipole, and kept it from crystallising. It was chosen from several such quenches for a clean gap and a weak field in the channel, in r²SCAN, as Al₂O₃ on cation-terminated In₀.₅Ga₀.₅As(001), whose elements were then changed. r²SCAN made and undid 12 defects in it, to let it settle, and relaxed its atoms and its period. A real interface has many local structures, and this is only one model. The disorder of so small a cell leaves a built-in field of about 0.5 V/nm in the film, in HSE06, which shifts its levels with depth.", "method": "Plane-wave PAW DFT in our DFT code, with waves that fade out about a cutoff of 510 eV and end at 561, the one k-point (¼, ¼, ¼) and 0.01 eV of Gaussian smearing. The meta-GGA r²SCAN and the screened hybrid HSE06 each relaxed all the atoms, at a fixed lattice. The learned potential PET-MAD, which knows no charge, relaxed 78 starts near this site and proposed 32 forms. Rough neutral single points, and then the relaxed states' orbitals, suggested which charges could be stable with the Fermi level between about -0.3 and 1.6 eV on HSE06's scale below. No charge past ±4 was tried, nor past ±2 in a cell that differs from the clean one only by an O atom or an added H. r²SCAN relaxed the likeliest forms, and some that were built by rule, with the charge +1, 0 or −1. In each charge that it held, it also relaxed any new form among the lowest two that another learned potential found from those forms and 32 or more distortions. That search had two rounds, whose starts and forms are counted together, repeats included. The second had more and other distortions, and handed up to twice as many forms to r²SCAN. HSE06 relaxed the lowest of them and further starts, with the charge +1, 0 or −1. Each charge's lowest state was then solved again, in every functional, with a free spin and a search for lower electronic states. A charge counts only if it stays at the defect. Its periodic images are removed by this study's own solution of Komsa and Pasquarello's model, with a Gaussian charge and a fitted dipole between layers of calculated permittivity, lined up at the far atoms. As a check, HSE06 relaxed each state again in a cell of twice the area, without that search. A layer's band edges are calculated apart, in the same functional on a k-mesh, and lined up by the potential at its inner atoms. They are the bulk material's, and lack a thin layer's confinement, though a monolayer's are those of the lone sheet. A crystal's have r²SCAN's shift from spin–orbit coupling, which nothing else has, and a glass's lie in the tails of its bands. No energy has vibrations or temperature.", "known_errors": "Against 10 measured levels of dangling bonds at Si and SiC under SiO₂, HSE06 was 0.58 eV off on average (28% of the gap). That failed our check, as it did no better between like cases than predicting no change. On Si its +1/0 levels were on average 0.31 eV too low (28%), and its 0/−1 levels 0.13 eV too high (12%). On SiC those of a C adatom over a second-layer C, which may not be the measured centre, were 2.01 eV too high (62%). Against 46 measured levels of main-group defects in bulk crystals, placed in the middle of such stacks' channels, HSE06 gave a value for 43, and was 0.13 eV off on average (7% of the gap). That missed our marks, but beat predicting no change between like cases. Against 24 measured levels of transition metals placed likewise, HSE06 was 0.18 eV off on average (13% of the gap). That passed our check. Against 9 measured levels in insulators, which are less surely assigned, HSE06 gave a value for 7, and was 0.54 eV off on average (8% of the insulator's calculated gap), mostly too low. That missed our marks, but beat predicting no change between like cases. Against 36 measured valence offsets at insulators, HSE06 was 0.73 eV off on average (36% of their size), mostly too low. That missed our marks, but beat predicting no change between like cases. HSE06's isotropic hyperfine couplings were a median of 22% from 9 measured ones. That missed our marks, but beat predicting no change between like cases. This stack's HSE06 barrier for electrons from the valence edge of InP into amorphous Al₂O₃, as a mean over its interfaces, is 0.16 eV (4%) over the median of 2 laboratories' measurements, which span 0.6 eV. A 4×4 k-mesh moved r²SCAN's formation energies of seven defects by up to 0.03 eV (about 1%) in a stack on Si that is 12 Å wide, and a Si vacancy's by 0.18 eV (about 5%) in one of 11 Å. The search for forms had one round unless the method says two, and it can miss a lower one, above all in a glass. After one round, a harder search put some charge over 0.1 eV lower in r²SCAN in 18 of 70 random defects, by 0.55 eV on average (19% of those formation energies) and up to 1.3. After two, a third round did so in 8 of 50 others, by 0.47 eV on average (23% of those formation energies) and up to 1.0. A state with fewer than two unpaired electrons had our DFT code's light search for lower electronic states, and its standard one lowered none of 180 such states. In 139 defects, VASP's r²SCAN levels on the same structures differed by 0.02 eV on average (0.8% of the first layer's HSE06 gap).", "notes": ["In charge −1 it lies 7.9 Å into the InP from interface 2, the lower cation-terminated (001) face of InP under Al₂O₃.", "At a level outside the gap of InP, one of the two charges would in time give its carrier to those bands. It stays at the defect here, since this thin cell's gap is wider or its own atoms hold it."], "conventions": "Edges, levels and orbitals count from each functional's own valence edge of InP, where that layer comes nearest to the defect. A formation energy has the Fermi level there, and exchanges atoms with H₂ molecules. Atoms keep their numbers in the clean stack. The near atoms' places count from the defect's centre, with z across the layers. Each is at its periodic image nearest that, so a bond may cross the cell's edge. An IAO charge is an atom's charge in our DFT code's intrinsic atomic orbitals. A distortion includes any shift of whole layers against each other, which so small a cell can exaggerate.", "band_edges_eV": {"HSE06": {"InP": {"valence": 0.0, "conduction": 1.32}, "amorphous Al₂O₃": {"valence": -1.26, "conduction": 4.18}}, "HISS": {"InP": {"valence": 0.0, "conduction": 1.7}, "amorphous Al₂O₃": {"valence": -1.7, "conduction": 4.81}}, "TASK": {"InP": {"valence": 0.0, "conduction": 1.78}, "amorphous Al₂O₃": {"valence": -0.78, "conduction": 5.34}}, "r²SCAN": {"InP": {"valence": 0.0, "conduction": 1.0}, "amorphous Al₂O₃": {"valence": -0.71, "conduction": 3.67}}, "G₀W₀ from HSE06, in the bulk crystal, on HSE06's scale, with no like correction to the defect's levels": {"known_error": "G₀W₀'s edges aren't shown to be better than the hybrids'. It has no vertex terms or vibrations, its gap of Si is 1.41 eV, or 26% over the 1.12 measured at room temperature, and a start from r²SCAN made seven crystals' gaps 6 to 15% narrower.", "InP": {"valence": -0.57, "conduction": 0.9}}}, "lowest held charges as the Fermi level rises through the gap of InP": {"HSE06": ["+1", "−1"], "HISS": ["+1", "−1"], "TASK": ["+1", "−1"], "r²SCAN": ["+1"]}, "charge_transition_levels": [{"charges": "+1/0", "eV": {"HSE06": 1.52, "HISS": 1.79, "TASK": 1.38, "r²SCAN": 1.2}, "against InP": {"over the conduction edge": ["HSE06", "HISS", "r²SCAN"], "in the gap": ["TASK"]}, "in_HSE06": {"both_charges_can_be_the_lowest": false, "mass_weighted_distortion_angstrom_root_u": 7.8, "note": "The two charges differ in their bonds, so the distortion and any relaxation energy include that rebonding, which may have a barrier.", "from the edges of InP, eV": {"over_valence": 1.52, "under_conduction": -0.2}, "from the edges of amorphous Al₂O₃, eV": {"over_valence": 2.77, "under_conduction": 2.67}, "at the fixed atoms of charge 0": {"vertical_level_eV": 0.74, "relaxation_energy_eV": 0.78}, "eV in a cell of twice the area": 1.48}}, {"charges": "+1/−1", "eV": {"HSE06": 1.3, "HISS": 1.53, "TASK": 1.13, "r²SCAN": 1.01}, "against InP": {"in the gap": ["HSE06", "HISS", "TASK"], "over the conduction edge": ["r²SCAN"]}, "in_HSE06": {"both_charges_can_be_the_lowest": true, "mass_weighted_distortion_angstrom_root_u": 10.5, "note": "The two charges differ in their bonds, so the distortion and any relaxation energy include that rebonding, which may have a barrier.", "from the edges of InP, eV": {"over_valence": 1.3, "under_conduction": 0.02}, "from the edges of amorphous Al₂O₃, eV": {"over_valence": 2.55, "under_conduction": 2.88}, "eV in a cell of twice the area": 1.29}}, {"charges": "0/−1", "eV": {"HSE06": 1.08, "HISS": 1.26, "TASK": 0.87, "r²SCAN": 0.82}, "against InP": {"in the gap": ["HSE06", "HISS", "TASK", "r²SCAN"]}, "in_HSE06": {"both_charges_can_be_the_lowest": false, "mass_weighted_distortion_angstrom_root_u": 7.9, "note": "The two charges differ in their bonds, so the distortion and any relaxation energy include that rebonding, which may have a barrier.", "from the edges of InP, eV": {"over_valence": 1.08, "under_conduction": 0.24}, "from the edges of amorphous Al₂O₃, eV": {"over_valence": 2.33, "under_conduction": 3.1}, "at the fixed atoms of charge 0": {"vertical_level_eV": 1.73, "relaxation_energy_eV": 0.65}, "at the fixed atoms of charge −1": {"vertical_level_eV": 0.02, "relaxation_energy_eV": 1.05}, "eV in a cell of twice the area": 1.1}}], "U = E(q+1) + E(q−1) − 2E(q), in eV, by q": {"0": {"HSE06": -0.44, "HISS": -0.53, "TASK": -0.51, "r²SCAN": -0.38}}, "charge_states": [{"charge": "+1", "formation_energy_eV": {"HSE06": 0.09, "HISS": -0.09, "r²SCAN": 0.34}, "in_HSE06": {"net_spin_moment_mu_B": 0, "atoms": [{"atom": "H263", "bonds_angstrom": {"P25": 1.422}, "iao_charge": -0.03}, {"atom": "P25", "bonds_angstrom": {"H263": 1.422, "In17": 2.59, "In35": 2.594, "In20": 2.595}, "bond_angles_degrees": [93.9, 102.5, 112.4, 114.6, 115.1, 115.5], "iao_charge": -0.13, "iao_charge_in_the_clean_stack": -0.32}, {"atom": "In34", "bonds_angstrom": {"P42": 2.478, "P26": 2.494, "P41": 2.504}, "bond_angles_degrees": [118.4, 118.5, 119.3], "iao_charge": 0.43, "iao_charge_in_the_clean_stack": 0.32}], "new_bonds_angstrom": {"P25–H263": 1.42}, "broken_bonds_angstrom": {"P25–In34": 3.52}, "largest_move_of_a_host_atom_angstrom": {"within 5 Å": 0.63, "beyond": 0.11}, "included_correction_for_periodic_images_eV": 0.05, "near_atoms_angstrom": {"H263": [1.52, 0.19, -0.58], "P25": [0.96, 1.23, -1.38], "In35": [-0.37, 2.62, 0.36], "P30": [-1.81, -1.79, -1.11], "P46": [-1.78, 1.1, 1.84], "In17": [-0.48, -0.39, -2.79], "P41": [1.16, -1.89, 1.88], "In34": [3.03, -0.68, 0.74], "In38": [-3.29, -0.37, 0.39], "In33": [-0.33, -3.32, 0.32], "In49": [-0.31, -0.36, 3.35], "P9": [1.17, -1.85, -4.03], "P32": [-1.84, 4.04, -1.14], "P43": [1.15, 4.04, 1.85], "In20": [2.77, 2.55, -2.69], "P26": [4.22, -1.82, -1.13], "P42": [4.19, 1.16, 1.94]}}, "change of HSE06's formation energy in a cell of twice the area, eV": 0.02, "higher_forms_without_the_electronic_search": {"HSE06": [{"eV_higher": 0.05, "net_spin_moment_mu_B": 0, "new_bonds_angstrom": {"P46–H263": 1.42}, "broken_bonds_angstrom": {"In38–P46": 3.59}}], "r²SCAN": [{"eV_higher": 0.04, "net_spin_moment_mu_B": 0, "new_bonds_angstrom": {"P46–H263": 1.42}, "broken_bonds_angstrom": {"P46–In49": 3.58}}, {"eV_higher": 0.11, "net_spin_moment_mu_B": 0, "new_bonds_angstrom": {"In34–H263": 2.13, "P41–H263": 1.42}, "broken_bonds_angstrom": {"In34–P41": 3.55}}, {"eV_higher": 0.16, "net_spin_moment_mu_B": 0, "new_bonds_angstrom": {"P30–H263": 1.42}, "broken_bonds_angstrom": {"In22–P30": 3.33}}, {"eV_higher": 0.3, "net_spin_moment_mu_B": 0, "new_bonds_angstrom": {"P46–H263": 1.42}, "broken_bonds_angstrom": {"P46–In56": 3.18}}]}}, {"charge": "0", "formation_energy_eV": {"HSE06": 1.61, "HISS": 1.7, "r²SCAN": 1.55}, "in_HSE06": {"net_spin_moment_mu_B": 1, "atoms": [{"atom": "H263", "bonds_angstrom": {"P25": 1.442}, "iao_charge": 0.0}, {"atom": "In20", "bonds_angstrom": {"P10": 2.571, "P28": 2.586, "P11": 2.599}, "bond_angles_degrees": [108.0, 109.7, 114.0], "iao_charge": 0.21, "iao_charge_in_the_clean_stack": 0.32}, {"atom": "P25", "bonds_angstrom": {"H263": 1.442, "In34": 2.574, "In35": 2.578, "In17": 2.597}, "bond_angles_degrees": [80.9, 82.9, 83.1, 116.5, 118.0, 120.2], "iao_charge": -0.2, "iao_charge_in_the_clean_stack": -0.32}], "new_bonds_angstrom": {"P25–H263": 1.44}, "broken_bonds_angstrom": {"In20–P25": 3.08}, "largest_move_of_a_host_atom_angstrom": {"within 5 Å": 0.53, "beyond": 0.07}, "hirshfeld_spins": {"In20": 0.32, "P25": 0.08, "P11": 0.07, "In7": 0.06}, "hyperfine_couplings_MHz": [{"atom": "In20", "isotope": "In-115", "isotropic": 3833.4, "principal_values": [3738.1, 3742.2, 4020.0]}, {"atom": "In7", "isotope": "In-115", "isotropic": 1107.5, "principal_values": [1093.4, 1096.2, 1132.9]}, {"atom": "P10", "isotope": "P-31", "isotropic": 309.8, "principal_values": [285.5, 304.7, 339.1]}, {"atom": "P11", "isotope": "P-31", "isotropic": 184.9, "principal_values": [162.0, 162.8, 230.0]}], "localised_orbitals": [{"eV": 0.84, "spin": "up", "filling": 1.0, "share_on_the_near_atoms": 0.53, "largest_shares": {"In20": 0.29, "P25": 0.08, "P10": 0.07, "P11": 0.07}}, {"eV": 1.68, "spin": "down", "filling": 0.0, "share_on_the_near_atoms": 0.44, "largest_shares": {"In20": 0.22, "In7": 0.08, "P10": 0.06, "P25": 0.06}}], "included_correction_for_periodic_images_eV": 0.0, "near_atoms_angstrom": {"H263": [0.0, 0.0, 0.0], "P25": [0.85, 0.8, -0.85], "In35": [-0.38, 2.69, 0.42], "In34": [2.73, -0.4, 0.43], "In17": [-0.43, -0.42, -2.75], "P30": [-1.85, -1.81, -1.12], "P46": [-1.82, 1.15, 1.87], "P41": [1.17, -1.85, 1.86], "In33": [-0.33, -3.28, 0.35], "In38": [-3.29, -0.34, 0.38], "In49": [-0.32, -0.35, 3.31], "In20": [2.73, 2.46, -2.64], "P9": [1.2, -1.84, -4.04], "P32": [-1.84, 4.07, -1.13], "P43": [1.16, 4.09, 1.88], "P42": [4.13, 1.13, 1.88], "P26": [4.19, -1.76, -1.13], "P11": [0.97, 3.84, -3.97], "P28": [4.04, 4.03, -1.05], "P10": [4.21, 1.21, -4.33]}}, "change of HSE06's formation energy in a cell of twice the area, eV": -0.02, "higher_forms_without_the_electronic_search": {"r²SCAN": [{"eV_higher": 0.11, "net_spin_moment_mu_B": 1, "new_bonds_angstrom": {"P46–H263": 1.46}, "broken_bonds_angstrom": {"P46–In56": 2.99}}, {"eV_higher": 0.24, "net_spin_moment_mu_B": 1, "new_bonds_angstrom": {"P46–H263": 1.49, "In49–H263": 2.01}, "broken_bonds_angstrom": {"P46–In49": 3.49}}, {"eV_higher": 0.28, "net_spin_moment_mu_B": 1, "new_bonds_angstrom": {"In35–H263": 2.03, "P46–H263": 1.47}, "broken_bonds_angstrom": {"In35–P46": 3.5}}, {"eV_higher": 0.55, "net_spin_moment_mu_B": 1}]}}, {"charge": "−1", "formation_energy_eV": {"HSE06": 2.69, "HISS": 2.96, "r²SCAN": 2.37}, "in_HSE06": {"net_spin_moment_mu_B": 0, "atoms": [{"atom": "H263", "bonds_angstrom": {"In49": 2.033}, "iao_charge": -0.27}], "new_bonds_angstrom": {"In49–H263": 2.03}, "largest_move_of_a_host_atom_angstrom": {"within 5 Å": 0.41, "beyond": 0.08}, "localised_orbitals": [{"eV": 0.12, "spin": "both", "filling": 1.0, "share_on_the_near_atoms": 0.74, "largest_shares": {"H263": 0.29, "P41": 0.07, "P46": 0.07, "P62": 0.07}}], "included_correction_for_periodic_images_eV": 0.05, "near_atoms_angstrom": {"P25": [1.18, 1.05, -1.2], "H263": [1.06, 1.04, 1.85], "In35": [-0.21, 2.46, 0.44], "In34": [2.56, -0.32, 0.45], "In17": [-0.36, -0.37, -2.66], "P30": [-1.81, -1.78, -1.09], "P46": [-1.91, 1.14, 1.81], "P41": [1.19, -1.96, 1.82], "In49": [-0.09, -0.13, 3.07], "In33": [-0.34, -3.35, 0.34], "In38": [-3.34, -0.36, 0.38], "P32": [-1.77, 3.98, -1.08], "In20": [2.69, 2.51, -2.63], "P9": [1.18, -1.85, -4.02], "P26": [4.15, -1.75, -1.07], "P43": [1.15, 4.1, 1.87], "P42": [4.14, 1.1, 1.87]}}, "change of HSE06's formation energy in a cell of twice the area, eV": 0.01, "higher_forms_without_the_electronic_search": {"r²SCAN": [{"eV_higher": 0.29, "net_spin_moment_mu_B": 0, "new_bonds_angstrom": {"P25–H263": 1.45}, "broken_bonds_angstrom": {"In20–P25": 2.97}}, {"eV_higher": 0.55, "net_spin_moment_mu_B": 0, "new_bonds_angstrom": {"P46–H263": 1.47}, "broken_bonds_angstrom": {"P46–In56": 2.95}}]}}], "agreement_of_the_functionals": {"formation_energies_of_one_sign": "2 of 3"}, "run_times": ["r²SCAN relaxation in our DFT code, 23 runs (262 to 263 atoms): 99 to 764 s each on 16 vCPUs (AMD EPYC, AMD EPYC 9755, Intel Xeon).", "search of the defect's forms with the learned potential PET-MAD, 2 runs (263 atoms): 539 to 569 s each on 16 vCPUs (AMD EPYC).", "r²SCAN single point with a search for lower states in our DFT code, 4 runs (262 to 263 atoms): 142 to 278 s each on 16 vCPUs (AMD EPYC, Intel Xeon).", "r²SCAN rough single points on the proposed forms in our DFT code, 8 runs (263 atoms): 123 to 278 s each on 16 vCPUs (AMD EPYC, Intel Xeon).", "relaxations with a learned potential, and not DFT, 6 runs (263 atoms): 7 to 11 s each on one shared H100.", "HSE06 relaxation in our DFT code, 5 runs (262 to 263 atoms): 182 to 490 s each on 32 vCPUs (AMD EPYC, AMD EPYC 9755).", "HSE06 single point with a search for lower states in our DFT code (262 atoms): 54 s on one H200.", "HSE06 single point with a search for lower states in our DFT code, 3 runs (263 atoms): 782 to 1,193 s each on 32 vCPUs (AMD EPYC).", "HISS single point with a search for lower states in our DFT code, 3 runs (263 atoms): 62 to 63 s each on one H100.", "HISS single point with a search for lower states in our DFT code (262 atoms): 61 s on one H200.", "TASK single point with a search for lower states in our DFT code, 3 runs (263 atoms): 14 to 16 s each on one H100.", "TASK single point with a search for lower states in our DFT code (262 atoms): 163 s on 16 vCPUs (AMD EPYC).", "HSE06 single point with a search for lower states in our DFT code, 3 runs (263 atoms): 46 to 55 s each on one H100.", "HSE06 relaxation in our DFT code (524 atoms): 54 s on one H200.", "HSE06 relaxation in our DFT code, 3 runs (525 atoms): 52 to 90 s each on one H100."]}